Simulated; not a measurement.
{"formula": "RbNaAu2Se2", "space_group": "Amm2", "property": "spin–orbit splittings at the band edges", "method": {"name": "r²SCAN with spin–orbit coupling", "program": "dft", "known_error": "In our tests on 11 semiconductors with no atom heavier than tellurium, r²SCAN's split-off energies were typically 5% under the measured ones (in Carrier and Wei, arXiv:cond-mat/0403409), while its gaps are usually too narrow, and its spin splittings have had only one test against measurement (Sakano et al., arXiv:1205.3005)."}, "notes": ["The bands, and so the gap, were made self-consistent with spin–orbit coupling, with no atom moved.", "Coordinates of k are in the reciprocal axes of the conventional cell.", "The remaining notes are on the crystal's structure and ground state.", "The gap in r²SCAN+rVV10 is typically 20 to 30% too narrow, by our tests.", "With spin–orbit coupling a gap in r²SCAN+rVV10 is usually too narrow, so it needn't be nearer the real one than the gap without."], "values": {"r²SCAN_gap_without_the_coupling_eV": 1.91, "r²SCAN_gap_with_the_coupling_eV": 1.79, "valence_top_at": "zone-boundary point k = (0, 0, 1)", "conduction_bottom_at": "near k = (0, 0.01, 0.12)", "valence_spin_splitting_meV": 0, "valence_spin_splitting_coefficient_α_eV_Å": "under 0.05", "conduction_spin_splitting_meV": 2}, "structure": {"cell": {"a": 6.272, "b": 6.328, "c": 8.655}, "sites": [["Rb", "2a", 0, 0, 0], ["Na", "2b", 0.5, 0, 0.32], ["Au", "4c", 0.2417, 0, 0.6163], ["Se", "2a", 0, 0, 0.3923], ["Se", "2b", 0.5, 0, 0.8252]], "relaxed_in": "r²SCAN+rVV10", "starting_structure": "a calculated one from the Open Quantum Materials Database"}, "ground_state": {"method": "r²SCAN+rVV10", "program": "dft", "energy_above_hull_meV_per_atom": 50, "magnetic_order": "none"}, "notes_on_the_results": {"notes": ["Without the coupling, neither edge is a threefold level that lies clear of the other bands, so no split-off energy is given.", "Spins at the valence edge: the band's two branches lie within 1 meV of each other. Near the zone-boundary point k = (0, 0, 1) they have no splitting that is linear in k, or one with a coefficient under 0.05 eV Å. The fit gives about 0.026, which is too small to be resolved here.", "Spins at the conduction edge: the band's two branches lie 2.2 meV apart. The edge lies 0.092 Å⁻¹ from Γ, where time reversal makes them meet, and 13 meV lower than the band there. That is more than the splitting, so the edge has been moved by something else, and no linear coefficient describes it. Close to Γ the band's branches part by 2αk, with α of 0.16 eV Å along [1 0 0], 0.07 along [0 1 0], and next to nothing at right angles to both, which doesn't count as the edge's."]}, "run_times": {"this_property": ["r²SCAN single point, 2 runs (6 atoms): 11 s (60 k-points) and 22 s (216 k-points) on 4 vCPUs (Intel Xeon).", "r²SCAN single point with band energies, 4 runs (6 atoms, 60 k-points): from 10 s (bands at 9 k-points) to 26 s (bands at 76 k-points) on 4 vCPUs (Intel Xeon), summing to 59 s.", "r²SCAN+SOC single point with band energies (6 atoms, 60 k-points, with a search for the band edges over many further k-points): 40 s on 16 vCPUs (Intel Xeon).", "Together these used 17 vCPU-minutes."]}}